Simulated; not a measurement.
{"formula": "Ca4Pd2Ga3", "space_group": "C2/m", "property": "Bader charges", "method": {"name": "r²SCAN, with Bader's analysis of the density", "program": "our DFT code", "known_error": "In our tests on over 100 crystals, our DFT code's and VASP's mean charges of an element differed by 0.01 e in the median, and by about 0.3 e at most, in perchlorates, where our DFT code's match a calculation with all the electrons."}, "notes": ["Sites are numbered by element in the order of the structure's list, and are given only where an element's atoms differ by 0.05 e or more.", "A Bader charge is not an oxidation state: in a salt it's usually smaller, and in an alloy it also counts how the atoms share the space.", "Our own script averages the atoms' charges, and gives any maximum of the density on a bond between two like atoms of a non-metal or metalloid to those atoms.", "Electrons between the atoms, as in an electride, count as an atom's unless the density has a maximum there."], "values": {"mean_charges_e": {"Ca": 1.28, "Pd": -1.39, "Ga": -0.77}, "charges_of_unlike_sites_e": {"Ga1": -0.2, "Ga2": -1.06}, "mean_basin_volumes_Å3": {"Ca": 16.9, "Pd": 28.2, "Ga": 30.3}}, "structure": {"cell": {"a": 15.762, "b": 4.018, "c": 7.19, "beta": 109.18}, "sites": [["Ca", "4i", 0.2303, 0, 0.1871], ["Ca", "4i", 0.4235, 0, 0.6227], ["Pd", "4i", 0.4071, 0, 0.0536], ["Ga", "2a", 0, 0, 0], ["Ga", "4i", 0.0997, 0, 0.7237]], "relaxed_in": "r²SCAN", "starting_structure": "a calculated one from the Alexandria database"}, "ground_state": {"method": "r²SCAN", "program": "our DFT code", "energy_above_hull_meV_per_atom": 106, "magnetic_order": "none"}, "run_times": {"this_property": ["Our DFT code, r²SCAN single point with Bader charges (9 atoms, 432 k-points): 23 s on 16 vCPUs (Intel Xeon)."]}}